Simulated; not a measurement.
{"property": "adsorption energy", "adsorbate": "NH", "adsorbate_name": "imidogen", "adsorbate_formula": "HN", "surface": "bare Ir(111)", "series": ["Adsorption of NHx on bare Ir(111), changing the number of H", "Adsorption of NH on the close-packed faces of bare metals, changing the metal"], "definition": "The energy of the slab with one adsorbate, less those of the relaxed clean slab and the free adsorbate, so that a negative one means binding. It has no zero-point, thermal or spin–orbit term.", "method": "Plane-wave PAW DFT, with a dipole correction and Gaussian smearing of 0.2 eV, extrapolated to none. r²SCAN+rVV10 relaxed the slabs at a cutoff of 570 eV with a shifted 2×2 mesh, and their energies are single points with a shifted 3×3 mesh. rev-vdW-DF2, vdW-DF2 and RPBE each relaxed the lowest structure and its references again, with no search of its own (so a looser form may be lower in it) and with the slab scaled to its own lattice, at 510 eV (570 for vdW-DF2). The free adsorbate is in a box, at Γ with 0.01 eV of smearing. The DFT code's cutoffs are the middle of a smooth edge, and its single points have its search for lower electronic states. The slab's runs have no spin, and that with the adsorbate was tested for a magnetic state.", "slab": "The slab was cut from the bulk crystal, with 4 atomic layers. The lowest 2 are held at the bulk's places. Its cell has 64 Ir, and one adsorbate on one side, which is 0.98 per nm².", "search": "The learned potential PET-MAD with D3 and another learned potential proposed poses from 208 starts and 24 further moves. DFT took a few steps in 7 trials, and went on to relax 3. The search was for the whole molecule, and didn't look for its reactions, whose products may lie much lower. Starts were put in contact, so a barrier may lie between the gas and a structure here.", "known_errors": "Against 21 measured energies of atoms, CH₃, CO and NO on late transition metals, most at a higher coverage than ours, r²SCAN+rVV10 failed our check. It missed them by 0.55 eV on average (23% of their mean), always binding too strongly, and changes between like cases by 0.14 eV (38%). The other methods' errors in the energies were 20% in rev-vdW-DF2, 8% in vdW-DF2 and 8% in RPBE. For CO and NO alone r²SCAN+rVV10's error was 51%, and it put CO on another site on 4 of 5 metals where it is measured on top. Against the RPA on its own structures, on Cu, Ru, Mo and TiN, r²SCAN+rVV10 bound molecules more strongly by 0.42 eV on average (44%, in 38 cases), and atoms and radicals by 0.45 eV (12%, in 17). rev-vdW-DF2 did so by 21% and 13%. In 70 random cases, two searches that were at least as thorough as this one differed by over 0.05 eV in five (by up to 1.2 eV, or about 50%), and in a sixth only one of them found a minimum with the molecule whole. So a lower structure is missed in a few per cent or more. In 25 cases, 1.3 to 2 times the area moved the energy by 0.02 eV on average (1%), and 0.19 at most. On ten metallic faces two more held layers moved CO's and O's energies by 0.06 eV on average (2%), and by 0.13 at most. ", "adsorption_energy_eV": {"r²SCAN+rVV10": -4.59, "rev-vdW-DF2": -4.7, "vdW-DF2": -3.97, "RPBE": -4.05}, "agreement": "The 4 functionals agree on the sign. They span 0.73 eV, or 16% of r²SCAN+rVV10's value.", "in_r²SCAN+rVV10": {"geometry": {"about": "A bond here is a distance within 0.4 Å of the sum of two covalent radii, or 0.3 Å with H.", "binding": "Its N is bonded to 3 Ir of the surface, in a hollow with no atom of the next layer beneath it.", "bonds_to_the_surface": {"adsorbate N to surface Ir": {"ang": [2.0, 2.0, 2.01], "bond_index_ICOBI": [0.56, 0.55, 0.55]}}, "height_of_its_lowest_N_over_the_outermost_Ir_ang": 1.28, "its_most_changed_bonds_free_and_adsorbed_ang": {"N–H": [[1.04, 1.016]]}, "largest_move_in_the_slab_but_for_H_ang": {"Ir": 0.12}, "shortest_distance_to_its_periodic_images_ang": 10.84}, "parts_of_the_energy_eV": {"straining_the_slab": 0.26, "straining_the_adsorbate": 0.02, "joining_the_two_in_those_shapes": -4.87}, "rVV10's_term_within_the_whole_eV": -0.16, "bader_charges_e": {"net_on_the_adsorbate's_atoms": -0.56, "at_its_closest_bonds_before_and_after": {"adsorbate N": [-0.32, -1.0], "surface Ir": [-0.07, 0.16]}}, "dipole_of_the_free_adsorbate_debye": 1.52, "work_function_clean_and_covered_eV": [5.63, 5.22], "d_band_centre_of_the_clean_site_from_the_fermi_level_eV": {"Ir": -2.32}, "moments_muB": {"free_adsorbate": 2.0, "clean_slab": 0.0, "slab_with_the_adsorbate": 0.0, "of_which_on_the_adsorbate_by_hirshfeld": 0.0}, "vibrations": {"about": "Harmonic and unscaled. The slab is fixed. Modes against the surface are rough, and those under 100 cm⁻¹ aren't listed.", "free_per_cm": [3262], "adsorbed_per_cm": [3490, 786, 782, 593, 449, 443], "change_of_zero_point_energy_on_adsorption_eV": 0.2}, "other_relaxed_structures": [{"binding": "Its N is bonded to 3 Ir of the surface, in a hollow with an atom of the next layer beneath it.", "closest_bonds": ["adsorbate N to surface Ir, 2.00 Å", "adsorbate N to surface Ir, 2.00 Å"], "energy_from_the_same_zero_eV": -4.45}], "structure": {"about": "In Å, from the slab's nearest atom, with z along the outward normal.", "cell_ang": [[10.844, 0.0, 0.0], [-5.422, 9.391, 0.0], [0.0, 0.0, 24.0]], "adsorbate": ["N 1.40 -0.81 1.19", "H 1.39 -0.80 2.21"], "nearest_atoms_of_the_slab": ["Ir 0.00 0.00 0.00", "Ir 2.79 -0.01 -0.01", "Ir 1.41 -2.42 -0.01", "Ir 1.40 2.38 -0.10", "Ir -1.36 -2.40 -0.10", "Ir 4.16 -2.40 -0.10", "Ir 1.40 0.75 -2.28", "Ir 0.05 -1.59 -2.28", "Ir 2.75 -1.59 -2.28", "Ir -1.31 2.31 -0.11"]}}, "as_the_other_functionals_relaxed_it": {"rev-vdW-DF2": {"lattice_longer_by_percent": 0.6, "bond_from_its_N_to_Ir_ang": 2.01}, "vdW-DF2": {"lattice_longer_by_percent": 4.0, "bond_from_its_N_to_Ir_ang": 2.06}, "RPBE": {"lattice_longer_by_percent": 1.4, "bond_from_its_N_to_Ir_ang": 2.02}}, "orbital_levels_from_the_vacuum_eV": {"about": "An empty level within 1.2 eV of the vacuum is left out.", "r²SCAN+rVV10": {"free_adsorbate": {"highest_filled": -8.48, "lowest_empty": -3.37}}}, "runs_below": "They are those on the slab with its adsorbate, and any that ran out of memory. The references' had like inputs, and are left out with their warnings. The first steps were stopped after six on purpose, which the DFT code can call a failure.", "run_times": ["relaxations with a learned potential, and not DFT (66 atoms): 15 s on one shared H100.", "search for poses with the learned potential PET-MAD-S 1.6.0 and D3 (66 atoms): 464 s on 16 vCPUs (AMD EPYC).", "r²SCAN+rVV10 first steps from several poses in the DFT code, 2 runs (66 atoms): 569 to 639 s each on 8 vCPUs (AMD EPYC).", "r²SCAN+rVV10 relaxation (66 atoms): 119 s on 8 vCPUs (AMD EPYC).", "r²SCAN+rVV10 forces at displaced structures, for vibrations, in the DFT code (66 atoms): 664 s on 8 vCPUs (AMD EPYC).", "r²SCAN+rVV10 single point (66 atoms): 2,596 s on 16 vCPUs (Intel Xeon).", "r²SCAN+rVV10 single point (66 atoms): 443 s on 8 vCPUs (AMD EPYC).", "rev-vdW-DF2 relaxation (66 atoms): 127 s on 8 vCPUs (Intel Xeon).", "rev-vdW-DF2 single point (66 atoms): 77 s on 8 vCPUs (AMD EPYC).", "vdW-DF2 relaxation (66 atoms): 110 s on 8 vCPUs (AMD EPYC).", "vdW-DF2 single point (66 atoms): 82 s on 8 vCPUs (AMD EPYC).", "RPBE relaxation (66 atoms): 236 s on 8 vCPUs (Intel Xeon).", "RPBE single point (66 atoms): 149 s on 8 vCPUs (Intel Xeon)."]}